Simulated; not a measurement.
{"series": "Films of CuAl (space group C2/m) with diffuse faces", "what_changes": "the face and the current's direction", "about": "These values are gathered from the members' own records, and the series may have further members that aren't given here. A pair of members is compared in the methods that have both. The methods disagree on it if two put it in opposite orders, each by more than any stated margin, and it's otherwise too close to tell if one is within that margin. Signs are counted likewise. A percentage is null where the mean size is within the margin. Agreement between methods doesn't show that they're right.", "quantities": [{"quantity": "the resistivity at 10 nm and 295 K, in µΩ cm", "methods_and_checks": ["Plane-wave PAW DFT, on perfect crystals, each at its functional's own 0 K lattice. Each film or square line is a flawless single crystal at 295 K, with the bulk's bands, and with walls that are assumed to scatter every electron diffusely. Grain boundaries, liners, surface states and confinement are left out, so the narrowest widths only show that model's limit. It's solved in the relaxation-time approximation, in which each state takes the transport time of the nearest patch of the Fermi surface in the bulk's full Boltzmann solution for scattering by phonons. A mean is over 192 evenly spread orientations, as for long grains in series. This model passed its lab check on elemental metals' films. With diffuse faces the main method differed from 16 measured rises in resistivity of thin single-crystal films, of 6 elemental metals and nearly all from one laboratory, by 39% on average (12 too low), where our limit for passing is 50%, and gave about half of the one magnet's. It differed from 12 less certain values by a factor of 1.5 on average. An earlier study of this model missed a stricter limit on more films. Lines are unchecked. No compound has a firm check. The indices count a conventional cell whose a, b and c are 11.97, 4.07 and 6.85 Å, and whose β is 124.9°."], "members": [{"member": "(001), with the current along [010]", "r²SCAN": 8.65, "PBEsol": 8.51, "RPBE": 9.32}, {"member": "(001), with the current at right angles to [010]", "r²SCAN": 12.9, "PBEsol": 12.7, "RPBE": 14.0}, {"member": "(100), with the current along [010]", "r²SCAN": 9.79, "PBEsol": 9.61, "RPBE": 10.5}, {"member": "(100), with the current at right angles to [010]", "r²SCAN": 10.6, "PBEsol": 10.4, "RPBE": 11.4}, {"member": "(010), with the current along [001]", "r²SCAN": 8.18, "PBEsol": 8.06, "RPBE": 8.94}, {"member": "(010), with the current at right angles to [001]", "r²SCAN": 11.8, "PBEsol": 11.5, "RPBE": 12.7}, {"member": "(110), with the current along [1-10]", "r²SCAN": 12.9, "PBEsol": 12.7, "RPBE": 13.9}, {"member": "(110), with the current at right angles to [1-10]", "r²SCAN": 9.78, "PBEsol": 9.72, "RPBE": 10.6}, {"member": "(101), with the current along [010]", "r²SCAN": 8.62, "PBEsol": 8.43, "RPBE": 9.37}, {"member": "(101), with the current at right angles to [010]", "r²SCAN": 10.9, "PBEsol": 10.8, "RPBE": 11.9}, {"member": "(011), with the current along [01-1]", "r²SCAN": 10.9, "PBEsol": 10.8, "RPBE": 11.8}, {"member": "(011), with the current at right angles to [01-1]", "r²SCAN": 15.1, "PBEsol": 15.0, "RPBE": 16.2}, {"member": "(111), with the current along [1-10]", "r²SCAN": 13.2, "PBEsol": 13.0, "RPBE": 14.2}, {"member": "(111), with the current at right angles to [1-10]", "r²SCAN": 10.3, "PBEsol": 10.2, "RPBE": 11.1}], "agreement": {"margin": 0.1, "all methods": {"on_each_member's_sign": {"agree": 14, "disagree": 0}, "on_each_pair's_order": {"agree": 87, "disagree": 0, "too_close_to_tell": 4}}, "PBEsol against r²SCAN": {"on_each_member's_sign": {"agree": 14, "disagree": 0}, "on_each_pair's_order": {"agree": 87, "disagree": 0, "too_close_to_tell": 4}, "mean_difference": -0.156, "mean_absolute_difference_as_percent_of_the_mean_size": 1.4, "mean_absolute_difference_in_changes_between_members_as_percent_of_their_mean_size": 3.1}, "RPBE against r²SCAN": {"on_each_member's_sign": {"agree": 14, "disagree": 0}, "on_each_pair's_order": {"agree": 87, "disagree": 0, "too_close_to_tell": 4}, "mean_difference": 0.879, "mean_absolute_difference_as_percent_of_the_mean_size": 8.0, "mean_absolute_difference_in_changes_between_members_as_percent_of_their_mean_size": 7.1}}}]}